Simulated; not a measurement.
{"material": "amorphous La₂₉Hf₂₆Al₂₄Zr₂₁ oxynitride with 6% N", "nominal_atomic_percent": {"Al": 8.94, "Hf": 9.69, "La": 10.8, "N": 3.76, "O": 58.98, "Zr": 7.82}, "how_its_cells_were_made": "The learned potential PET-MAD-S 1.6 cooled 6 melts of about 101 atoms (starting temperature 4300 to 4500 K) at 95 to 99 K/ps, with its pressure corrected to DFT's, to 45% of their starting temperature, and then to 300 K in a few ps. VASP, in r²SCAN+rVV10 without spin, then relaxed each glass's atoms and volume at 0 K. Springs kept the hot anions from pairing. So fast a quench leaves more disorder than a real glass has, and the composition may really crystallise or unmix.", "cell": "Number 1 of 6. One cell's values scatter about the glass's.", "atoms_in_the_cell": {"Al": 9, "Hf": 10, "La": 11, "N": 4, "O": 60, "Zr": 8}, "structure": {"method": "A learned potential's quench, last relaxed in r²SCAN+rVV10 by our DFT code.", "cubic_cell_side_angstrom": 11.203, "positions_angstrom": {"Al": [[0.93, 9.45, 2.57], [4.62, 9.63, 8.43], [1.19, 0.82, 0.58], [9.13, 7.14, 9.37], [6.18, 7.17, 8.25], [8.18, 7.18, 6.2], [9.59, 4.64, 0.01], [11.12, 5.02, 8.39], [1.72, 1.08, 4.3]], "Hf": [[5.66, 3.82, 7.11], [7.28, 2.16, 4.66], [9.57, 10.35, 1.66], [9.91, 10.53, 9.45], [3.93, 3.69, 4.06], [6.81, 5.54, 3.32], [7.36, 10.05, 7.27], [2.13, 8.89, 5.21], [1.76, 3.84, 10.57], [1.24, 0.11, 8.22]], "La": [[3.51, 6.61, 2.16], [10.11, 0.22, 5.55], [3.51, 6.4, 9.62], [10.08, 6.89, 3.19], [6.86, 10.73, 10.79], [4.19, 1.47, 9.51], [6.86, 7.43, 0.42], [4.34, 0.6, 5.94], [8.6, 2.52, 8.82], [6.05, 3.89, 0.02], [6.74, 9.77, 3.65]], "N": [[6.83, 8.42, 5.98], [3.01, 0.59, 0.78], [2.94, 4.4, 5.76], [4.06, 2.52, 7.42]], "O": [[9.03, 8.79, 10.01], [8.0, 6.92, 7.98], [2.18, 5.53, 0.3], [7.45, 3.65, 3.32], [4.61, 3.28, 2.17], [4.1, 9.39, 5.33], [0.39, 9.48, 8.83], [5.41, 2.8, 5.24], [6.44, 8.91, 8.89], [10.7, 6.75, 8.63], [8.1, 5.73, 5.1], [9.37, 9.66, 7.3], [10.61, 8.7, 1.82], [9.36, 2.4, 5.09], [7.51, 3.29, 6.45], [0.35, 4.53, 6.64], [2.33, 8.74, 1.78], [10.89, 4.25, 10.04], [6.04, 0.87, 3.57], [0.55, 0.22, 10.24], [4.31, 7.77, 0.25], [1.46, 7.35, 6.53], [2.17, 4.69, 3.21], [5.81, 6.18, 9.72], [5.62, 5.89, 6.97], [9.06, 10.7, 3.53], [7.7, 9.54, 1.41], [8.36, 3.42, 10.93], [4.52, 10.21, 10.1], [7.55, 0.26, 5.77], [10.32, 4.78, 1.61], [4.38, 7.93, 7.88], [5.57, 10.99, 7.69], [8.76, 6.13, 10.75], [9.86, 7.47, 5.75], [0.8, 9.96, 6.39], [3.3, 1.66, 3.84], [10.93, 4.89, 4.25], [0.99, 2.62, 0.87], [10.51, 0.82, 7.9], [1.86, 2.04, 9.01], [3.77, 3.72, 10.33], [3.06, 7.08, 4.61], [9.19, 0.18, 11.19], [5.76, 1.5, 0.3], [9.48, 4.41, 7.79], [8.03, 0.14, 8.86], [5.83, 5.67, 1.54], [3.11, 10.65, 7.97], [0.35, 11.02, 1.76], [1.71, 1.34, 6.12], [5.12, 10.32, 1.79], [5.62, 7.64, 3.54], [1.66, 10.55, 3.97], [5.06, 5.35, 4.29], [6.29, 3.12, 8.88], [0.42, 2.02, 3.67], [1.77, 4.8, 8.69], [7.99, 6.9, 2.45], [0.82, 8.13, 3.88]], "Zr": [[0.47, 3.68, 2.62], [4.99, 7.36, 5.44], [1.53, 5.66, 5.23], [11.02, 8.31, 7.25], [9.49, 4.27, 5.79], [3.63, 9.78, 0.67], [2.17, 3.16, 7.21], [4.6, 1.26, 1.99]]}}, "density": {"method": "The volume that VASP's r²SCAN+rVV10 gave after the learned potential's quench.", "known_error": "It was 4% from the measured density (root mean square) in 45 oxide glasses and dense films.", "g_per_cm3": 6.26}, "thermal_conductivity": {"method": "Calculated by the harmonic theory of Allen and Feldman, in r²SCAN+rVV10 without spin, by our plane-wave PAW DFT code. That relaxed the cell's atoms again at its volume, to 0.003 eV/Å, and found its force constants by perturbation theory, at 500 eV and Γ. They were interpolated to 4×4×4 wavevectors, with the long-ranged forces of the Born charges. A mode's diffusivity sums its couplings to the others by the heat flux, and we gave that sum's delta function a Gaussian's standard deviation of 1.1 meV, which is four spacings of the lower half of the modes. The modes have Bose–Einstein statistics, and the structure is frozen at every temperature. Anharmonicity, the long free paths of sound waves, any electrons' heat and a film's interfaces are left out.", "known_error": "It usually reads low, and it failed its check on films. For about 55 bulk oxide glasses at room temperature, it gave a median 0.8 of the measured value, and 0.65 to 1.1 for eight in ten. About a quarter of those were measured as diffusivities, which we multiplied by our own heat capacities. For 19 oxide and nitride films the median was 0.8 too, but that range was 0.5 to 1.6, and it predicted the changes between one laboratory's films no better than assuming none. In–Zn and In–Ga–Zn oxides read 0.45 to 0.75, and no oxide of Hf or Zr could be checked. Other temperatures are nearly unchecked, and the cold values can be much lower still, as Si₃N₄'s was at 100 K.", "at_300_k_w_per_m_k": 0.753, "along_x_y_and_z_at_300_k_w_per_m_k": [0.768, 0.741, 0.75], "by_temperature_w_per_m_k": {"100 K": 0.365, "150 K": 0.511, "200 K": 0.619, "250 K": 0.697, "300 K": 0.753, "400 K": 0.822, "500 K": 0.86, "600 K": 0.883}}, "dielectric_response": {"method": "Perturbation theory in r²SCAN+rVV10 by our DFT code, on a shifted 2×2×2 mesh, with the ions' part from the harmonic modes at Γ. One soft mode can dominate that part in a cell.", "known_error": "These weren't themselves checked against measurements. In 356 oxide cells both constants were a median 2% above those of a method in VASP, whose static constant erred by about 25% against measured oxides. That one was 1.6 to 1.8 times too high for five of nine films with much La or Zr, and only 0.4 to 0.6 of the four highest measured constants, those of Nb₂O₅, SrTa₂O₆, LaLuO₃ and a bismuth borate.", "electronic_dielectric_constant": 4.11, "static_dielectric_constant": 17.7, "mean_born_charges_e": {"Al": 2.91, "Hf": 4.73, "La": 4.13, "N": -3.03, "O": -2.41, "Zr": 4.71}}, "run_times": ["r²SCAN+rVV10 relaxation, perturbation theory with a field and Allen–Feldman sums in our DFT code (102 atoms): 697 s on 16 vCPUs (AMD EPYC)."]}